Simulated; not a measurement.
{"formula": "Zr2AsPS2", "space_group": "Imm2", "property": "core-level shift in X-ray photoemission", "of": {"line": "P 2p", "reference": "CoP, in space group 62"}, "method": {"name": "r²SCAN without spin–orbit coupling, with a core electron lifted to the Fermi level on one atom in a supercell of 48 atoms, and the valence electrons relaxed (ΔSCF). Our own script subtracts the reference crystal's result", "program": "VASP 6.6.1", "known_error": "In our tests on 43 lines of metals it missed the measured shifts by 0.3 eV on average, and Pd's and Pt's in intermetallics were about 0.6 too high."}, "notes": ["A positive shift is a higher binding energy than the reference's. The initial-state part is from the level's depth in the ground state, and the screening part is positive where the hole is screened less well than in the reference. Satellites, vibrations and surfaces are left out.", "The level's depth is from the crystal's own cell, and the screening part from two runs of the supercell with the same settings, with the hole and without. There the hole's atom is a species of its own, and the others may have softer PAW files.", "The reference was calculated at its measured structure."], "structure": {"cell": {"a": 3.608, "b": 12.44, "c": 5.01}, "sites": [["Zr", "4d", 0, 0.3637, 0], ["As", "2a", 0, 0, 0.2185], ["P", "2a", 0, 0, 0.7526], ["S", "4d", 0, 0.2874, 0.5009]], "relaxed_in": "r²SCAN", "starting_structure": "a calculated one from the Open Quantum Materials Database"}, "values": {"binding_energy_from_the_fermi_level_eV": 127.82, "binding_energy_shift_eV": -1.68, "initial_state_part_eV": -1.8, "screening_part_eV": 0.12, "counted_from": "the Fermi level", "reference_counted_from": "the Fermi level"}, "ground_state": {"method": "r²SCAN", "program": "our DFT code", "energy_above_hull_meV_per_atom": 1, "magnetic_order": "none"}, "run_times": {"this_property": ["VASP, r²SCAN ground state with its core levels, 2 runs: 49 s (6 atoms, 800 k-points) and 2.0 min (8 atoms, 924 k-points) on 16 vCPUs.", "VASP, r²SCAN ΔSCF core-level binding energy from a ground state and a core-hole run, 2 runs: 7.4 min (48 atoms, 32 k-points) and 20 min (64 atoms, 3×3×3 k-mesh) on 16 vCPUs.", "Together these used 8.1 vCPU-hours.", "Its runs, timed or not, include those on its reference."]}}